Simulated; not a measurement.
{"formula": "SnGe3O8", "space_group": "Immm", "property": "relaxed structure and formation energy", "method": {"name": "r²SCAN", "program": "dft", "known_error": "On oxides and halides in our tests, it missed measured formation enthalpies by 0.07 eV per atom and volumes by 1% on average. Its competing phases and elements may have used one too. Put on one zero, their energies agreed within 0.13 meV per atom in nine of ten, but about one magnetic run in fifty ended in another state."}, "notes": ["A learned potential took the relaxation's first steps, and DFT finished it. No distortion of lower symmetry was looked for, except any that an order of spins or orbitals brings, so the crystal may be unstable against one.", "The values with spin–orbit coupling rest on a further run, with no atom moved. All the others leave it out.", "The hull is built from a list of measured and predicted phases of these elements, in the same method. Most of those were relaxed by a learned potential and then loosely by DFT, which in a few left the potential's cell as it was.", "A label such as Ge1 counts that element's sites, in the structure's order.", "The formation energy is relative to grey Sn, diamond Ge and O₂ molecules.", "Our list of phases has no other structure of this formula, so none was compared.", "The gap of an oxide of Zn, Cd, In or tetravalent Sn in r²SCAN is often half the real one."], "structure": {"cell": {"a": 5.914, "b": 6.322, "c": 6.424}, "sites": [["Sn", "2a", 0, 0, 0], ["Ge", "2b", 0, 0.5, 0.5], ["Ge", "4f", 0.2527, 0.5, 0], ["O", "4i", 0, 0, 0.3144], ["O", "4j", 0.5, 0, 0.3107], ["O", "8n", 0.2667, 0.1998, 0]], "relaxed_in": "r²SCAN", "before_relaxation": {"source": "an ordered model of a disordered alloy, made by putting other elements into a structure from the Materials Project or the Crystallography Open Database and relaxing it with the learned potential PET-OMat", "space_group": "Immm", "cell": {"a": 5.996, "b": 6.43, "c": 6.524}, "sites": [["Sn", "2a", 0, 0, 0], ["Ge", "2b", 0, 0.5, 0.5], ["Ge", "4f", 0.2525, 0.5, 0], ["O", "4i", 0, 0, 0.3153], ["O", "4j", 0.5, 0, 0.3118], ["O", "8n", 0.2664, 0.1986, 0]]}}, "values": {"formation_energy_eV_per_atom": -1.788, "energy_above_hull_meV_per_atom": 42, "cohesive_energy_eV_per_atom": 4.92, "band_gap_eV": 2.1, "gap_is_direct": true, "least_direct_gap_eV": 2.1, "density_g_per_cm3": 6.42, "volume_Å3_per_atom": 10.01, "magnetic_order": "none", "formation_energy_with_spin_orbit_eV_per_atom": -1.786, "band_gap_with_spin_orbit_eV": 2.1, "least_direct_gap_with_spin_orbit_eV": 2.1, "dimensions_of_bonding": 3, "is_polar": false, "nearest_neighbours_Å": {"Ge–O": 1.87, "Sn–O": 2.02}, "neighbours": {"Sn": "6 O at 2.02 Å [SnO₆ octahedron, angles 77 to 103°]", "Ge1": "6 O (4 at 1.87 and 2 at 2.00 Å) [GeO₆ octahedron, angles 85 to 95°]", "Ge2": "6 O (2 at 1.89, 2 at 1.90 and 2 at 1.93 Å) [GeO₆ octahedron, angles 78 to 102°]", "O1": "2 Ge at 1.89 Å and 1 Sn at 2.02 Å", "O2": "3 Ge (2 at 1.93 and 1 at 2.00 Å)", "O3": "2 Ge at 1.87 and 1.90 Å and 1 Sn at 2.02 Å"}, "shortest_distances_of_other_pairs_Å": {"Ge–Ge": 2.93, "Sn–Ge": 2.96}, "lowest_mixture_of_other_formulas": [{"formula": "GeO2", "space_group": "P4_2/mnm", "share_of_atoms": 0.75, "formation_energy_eV_per_atom": -1.818, "structure_is_from": "the Materials Project"}, {"formula": "SnO2", "space_group": "P4_2/mnm", "share_of_atoms": 0.25, "formation_energy_eV_per_atom": -1.869, "structure_is_from": "the Materials Project"}], "energy_above_that_mixture_meV_per_atom": 42}, "notes_on_the_results": {"notes": ["Through its 6 O, Sn shares edges with 2 Ge, and corners with 8 Ge. Through its 6 O, Ge1 shares edges with 2 Sn, and corners with 8 Ge (Ge–O–Ge 129 to 135°). Through its 6 O, Ge2 shares edges with 2 Ge, and corners with 4 Sn and 4 Ge (Ge–O–Ge 129 to 135°).", "No moments survive from a start with parallel spins.", "The band gap is direct, at Γ."]}, "run_times": {"relaxation_and_ground_state": ["The learned potential PET-MAD, first guess at the structure, which DFT may not use (12 atoms): 20 s on 4 vCPUs (Intel Xeon).", "r²SCAN single point, 3 runs (12 atoms): from 6 s (7×7×7 k-mesh) to 10 s (4×4×4 k-mesh) on 4 vCPUs, summing to 24 s.", "r²SCAN relaxation (12 atoms, 72 k-points, 5 steps): 7 s on 4 vCPUs (Intel Xeon 6975P-C).", "r²SCAN single point with band energies, 2 runs (12 atoms, 72 k-points): 7 s (bands at 4 k-points) and 13 s (bands at 107 k-points) on 4 vCPUs (Intel Xeon).", "r²SCAN+SOC single point with band energies (12 atoms, 4×4×4 k-mesh, bands at 8 k-points): 10 s on 4 vCPUs (AMD EPYC 9R45).", "Together these used 5.4 vCPU-minutes."]}}